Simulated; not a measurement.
{"formula": "Na4Be2SnSi6O18·2H2O", "space_group": "C2/c", "property": "orbital make-up of the electronic states", "method": {"name": "r²SCAN, with Löwdin's projections of the states", "program": "our DFT code", "known_error": "In our tests on 61 crystals, our DFT code and VASP agreed within 0.05 eV on a centre and 1 point on a share nine times in ten, but another choice of orbitals often changes a share by 10 to 60% of itself, and typically moves a centre by 0.1 eV, or by 0.3 for an early metal's d and 0.7 for a metal's p."}, "notes": ["Our DFT code projects the states on free atoms' orbitals, made orthogonal by Löwdin's method, and our own script averages over energy, so counts and shares are approximate.", "A shell's centre is the mean energy of the middle 80% of its filled states, over all its element's atoms, and its marks are the means around their 10% and 90% points. Its count includes its share of the bonds, so a formally empty shell has one too.", "What a shell has below the lowest energy that is counted, as in the 2s bands of N, O and F, is left out, so its count can be short.", "Energies are from the valence-band top, and states are counted down to −12 eV, or −17 for Sn 5s. A shell may have gaps between its marks, so its centre is a mean and needn't be a level. Weight in a distant band can pull a mark far out, and the centre too.", "The shares of the highest filled and the lowest empty state are means over any states that are degenerate with them. Those within 0.3 eV can differ, since a flatter band nearby can outweigh that state.", "These states are calculated without spin–orbit coupling, which would split Sn 5p.", "The remaining notes are on the crystal's structure and ground state.", "The gap in r²SCAN is typically 20 to 30% too narrow, by our tests."], "caution": "Some of these results are doubtful; see the notes after them.", "structure": {"cell": {"a": 20.633, "b": 7.417, "c": 12.001, "beta": 117.33}, "sites": [["Na", "8f", 0.0535, 0.2328, 0.2002], ["Na", "8f", 0.243, 0.0592, 0.268], ["Be", "4e", 0, 0.5787, 0.25], ["Be", "4e", 0, 0.8936, 0.25], ["Sn", "4c", 0.25, 0.25, 0], ["H", "8f", 0.1847, 0.1389, 0.4168], ["H", "8f", 0.1881, 0.3447, 0.4015], ["Si", "8f", 0.1021, 0.0574, 0.9994], ["Si", "8f", 0.1041, 0.4645, 0.9939], ["Si", "8f", 0.1173, 0.24, 0.6968], ["O", "8f", 0.0398, 0.454, 0.3693], ["O", "8f", 0.0435, 0.0194, 0.3675], ["O", "8f", 0.0552, 0.2633, 0.7408], ["O", "8f", 0.0837, 0.2637, 0.0271], ["O", "8f", 0.1008, 0.0548, 0.6157], ["O", "8f", 0.1196, 0.4149, 0.6177], ["O", "8f", 0.1816, 0.231, 0.3559], ["O", "8f", 0.1819, 0.4553, 0.9909], ["O", "8f", 0.1858, 0.0528, 0.0203], ["O", "8f", 0.2, 0.2193, 0.8083]], "relaxed_in": "r²SCAN", "starting_structure": "a calculated one from the Materials Project"}, "values": {"filled_shells": {"Sn 5s": {"electrons_per_atom": 0.6, "centre_eV": -6.98, "lower_mark_eV": -8.1, "upper_mark_eV": -4.4}, "Sn 5p": {"electrons_per_atom": 0.9, "centre_eV": -4.38, "lower_mark_eV": -5.8, "upper_mark_eV": -2.1}, "H 1s": {"electrons_per_atom": 0.4, "centre_eV": -6.44, "lower_mark_eV": -7.0, "upper_mark_eV": -3.8}, "Si 3p": {"electrons_per_atom": 0.9, "centre_eV": -4.38, "lower_mark_eV": -7.0, "upper_mark_eV": -1.9}, "O 2p": {"electrons_per_atom": 5.2, "centre_eV": -2.64, "lower_mark_eV": -6.3, "upper_mark_eV": -0.6}}, "shares_within_0.3_eV_of_the_valence_band_top_percent": {"O 2p": 98, "Si 3p": 1, "the rest": 2}, "shares_within_0.3_eV_of_the_conduction_band_bottom_percent": {"Sn 5s": 19, "O 2p": 11, "H 1s": 3, "Si 3p": 2, "the rest": 64}, "shares_of_the_highest_filled_state_percent": {"O 2p": 98, "the rest": 1}, "shares_of_the_lowest_empty_state_percent": {"Sn 5s": 17, "O 2p": 8, "H 1s": 3, "Si 3p": 1, "the rest": 71}}, "ground_state": {"method": "r²SCAN", "program": "our DFT code", "energy_above_hull_meV_per_atom": 0, "magnetic_order": "none"}, "notes_on_the_results": {"notes": ["The rest of the states lies in shells that aren't named, such as most elements' outer s, or in no orbital, as between the atoms. At the conduction-band bottom it is so large that the named shells are a poor description. Most metals' empty p shells aren't projected on, so their neighbours' counts and shares take in part of that weight."]}, "run_times": {"this_property": ["Our DFT code, r²SCAN single point with density of states (74 atoms, 48 k-points, 384-point k-mesh for the density of states): 6.6 min on 16 vCPUs (Intel Xeon)."]}}